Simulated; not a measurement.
{"formula": "LaAlO3", "space_group": "R-3c", "property": "Bader charges", "method": {"name": "r²SCAN, with Bader's analysis of the density", "program": "our DFT code", "known_error": "In our tests on over 100 crystals, our DFT code's and VASP's mean charges of an element differed by 0.01 e in the median, and by about 0.3 e at most, in perchlorates, where our DFT code's match a calculation with all the electrons."}, "notes": ["A Bader charge is not an oxidation state: in a salt it's usually smaller, and in an alloy it also counts how the atoms share the space.", "Our own script averages the atoms' charges, and gives any maximum of the density on a bond between two like atoms of a non-metal or metalloid to those atoms.", "The remaining notes are on the crystal's structure and ground state.", "The gap in r²SCAN is typically 20 to 30% too narrow, by our tests."], "values": {"mean_charges_e": {"La": 2.15, "Al": 2.59, "O": -1.58}, "mean_basin_volumes_Å3": {"La": 16.5, "Al": 3.1, "O": 11.6}}, "structure": {"cell": {"a": 5.368, "c": 13.11}, "sites": [["La", "6a", 0, 0, 0.25], ["Al", "6b", 0, 0, 0], ["O", "18e", 0.4704, 0, 0.25]], "relaxed_in": "r²SCAN", "starting_structure": "a measured one from the Crystallography Open Database"}, "ground_state": {"method": "r²SCAN", "program": "our DFT code", "energy_above_hull_meV_per_atom": 0, "magnetic_order": "none"}, "run_times": {"this_property": ["Our DFT code, r²SCAN single point with Bader charges (10 atoms, 7×7×7 k-mesh): 7 s on 4 vCPUs (AMD EPYC)."]}}